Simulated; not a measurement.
{"formula": "Y2Ti2O7", "space_group": "Fd-3m", "property": "relaxed structure and ground state", "method": {"name": "PBE", "program": "dft", "in_general": "The crystal is relaxed with density functional theory in a plane-wave PAW code, using PBE, a GGA functional, with spin. DFT starts from a learned potential's guess (PET-MAD or PET-OMat) where that lies near the starting structure, and from the starting structure too where the guess goes far. A few collinear magnetic orders are tried wherever a moment survives, and the relaxation keeps the starting symmetry unless such an order lowers it. All this is at 0 K, for perfectly ordered crystals, without zero-point energy, spin–orbit coupling, a Hubbard U or long-range dispersion forces."}, "structure": {"origin_choice": 2, "cell": {"a": 10.157}, "sites": [["Y", "16c", 0, 0, 0], ["Ti", "16d", 0.5, 0.5, 0.5], ["O", "8a", 0.125, 0.125, 0.125], ["O", "48f", 0.4203, 0.125, 0.125]], "relaxed_in": "PBE", "starting_structure": "a measured one from the Crystallography Open Database", "before_relaxation": {"space_group": "Fd-3m", "origin_choice": 2, "cell": {"a": 10.099}, "sites": [["Y", "16c", 0, 0, 0], ["Ti", "16d", 0.5, 0.5, 0.5], ["O", "8a", 0.125, 0.125, 0.125], ["O", "48f", 0.4247, 0.125, 0.125]]}}, "values": {"volume_Å3_per_atom": 11.91, "density_g_per_cm3": 4.89, "formation_energy_eV_per_atom": -3.329, "band_gap_eV": 2.81, "least_direct_gap_eV": 2.83, "magnetic_order": "none"}, "measured": ["Measured at 293 K: a = 10.099 Å (Chtoun et al., European Journal of Solid State and Inorganic Chemistry 34, 553, 1997; COD 4030878). The relaxed volume is 1.7% larger. In the measured cell, the relaxed fractional coordinates put every atom within 0.05 Å of its measured place."], "notes_on_the_results": {"notes": ["Relaxed Y₂Ti₂O₇: space group Fd-3m, 22 atoms in the primitive cell, 11.91 Å³ per atom, 4.89 g/cm³", "Neighbours: Y has 8 O (2 at 2.20 and 6 at 2.49 Å, the nearest two 180° apart). Ti has 6 O at 1.97 Å [TiO₆ octahedron, angles 83 to 97°]. O1 has 4 Y at 2.20 Å. O2 has 2 Ti at 1.97 Å (131° apart) and 2 Y at 2.49 Å. The shortest Y–Y distance is 3.59 Å, Y–Ti 3.59 Å and Ti–Ti 3.59 Å.", "Formation energy: −3.329 eV per atom, from hcp Y (space group P6_3/mmc), hcp Ti (space group P6_3/mmc) and O₂ molecules.", "Magnetism: no moments survive from a start with parallel spins.", "Band gap (PBE): 2.81 eV, indirect, from X to Γ. The least direct gap is 2.83 eV, at Γ."]}, "run_times": {"this_calculation": ["PBE single point, 2 runs (22 atoms): 9 s (6×6×6 k-mesh) and 27 s (4×4×4 k-mesh, spin-polarised) on 4 vCPUs (Intel Xeon).", "PBE relaxation (22 atoms, 4×4×4 k-mesh, 4 steps): 23 s on 4 vCPUs (Intel Xeon).", "PBE single point with band energies, 2 runs (22 atoms, 4×4×4 k-mesh): 12 s (bands at 5 k-points) and 13 s (bands at 20 k-points) on 4 vCPUs (Intel Xeon).", "Together these used 5.6 vCPU-minutes."]}}